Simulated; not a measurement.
{"formula": "Y5CoRh4", "space_group": "P4/mmm", "property": "relaxed structure and formation energy", "method": {"name": "r²SCAN", "program": "dft", "known_error": "On magnetic metals in our tests, it missed measured formation enthalpies by 0.08 eV per atom and volumes by 2% on average. Its competing phases and elements may have used any of our builds. Put on one zero, their energies agreed within 0.13 meV per atom in nine of ten, but about one magnetic run in fifty ended in another state."}, "notes": ["A learned potential took the relaxation's first steps, and DFT finished it. No distortion of lower symmetry was looked for, except any that an order of spins or orbitals brings, so the crystal may be unstable against one.", "The hull is built from a list of measured and predicted phases of these elements, in the same method. Most of those were relaxed by a learned potential and then loosely by DFT, which in a few left the potential's cell as it was.", "In our tests the cohesive energies of 22 transition metals missed by 0.4 eV per atom on average, and a compound carries its elements' errors in proportion.", "The states at the Fermi level are averaged over about 0.1 eV.", "A label such as Y1 counts that element's sites, in the structure's order.", "The formation energy is relative to hcp Y (ferromagnetic in r²SCAN, unlike the real metal; the moments lower that metal by about 40 meV per Y atom), ferromagnetic fcc Co (lower in r²SCAN than its usual form) and fcc Rh.", "Our list of phases has no other structure of this formula, so none was compared.", "r²SCAN puts the magnetic metals Cr, Fe and Co too low in energy beside many of their compounds, so one that has been made can seem unstable, most of all where that element is among its competing phases. In our tests, the formation energies of CoSb, Co₂P, Zr₂Co, HfCo₂, FeGe, FeSi and Cr₃Si lay about 0.1 to 0.2 eV per atom above measured ones, but those of Pt's alloys with Cr or Fe (CrPt₃, FePt, FePt₃ and Fe₃Pt) lay about as far below.", "r²SCAN can give a metal moments that are too large, or that the real one lacks, and can choose the wrong order."], "structure": {"cell": {"a": 3.409, "c": 17.108}, "sites": [["Y", "1a", 0, 0, 0], ["Y", "2g", 0, 0, 0.2008], ["Y", "2g", 0, 0, 0.401], ["Co", "1d", 0.5, 0.5, 0.5], ["Rh", "2h", 0.5, 0.5, 0.1004], ["Rh", "2h", 0.5, 0.5, 0.3]], "relaxed_in": "r²SCAN", "before_relaxation": {"source": "a calculated one from the Alexandria database", "space_group": "P4/mmm", "cell": {"a": 3.413, "c": 17.228}, "sites": [["Y", "1a", 0, 0, 0], ["Y", "2g", 0, 0, 0.2017], ["Y", "2g", 0, 0, 0.4032], ["Co", "1d", 0.5, 0.5, 0.5], ["Rh", "2h", 0.5, 0.5, 0.1008], ["Rh", "2h", 0.5, 0.5, 0.3016]]}}, "values": {"formation_energy_eV_per_atom": -0.721, "energy_above_hull_meV_per_atom": 17, "cohesive_energy_eV_per_atom": 5.43, "band_gap_eV": 0.0, "states_at_fermi_level_per_eV_per_atom": 0.37, "unenhanced_sommerfeld_coefficient_mJ_per_K2_per_mol_of_atoms": 0.87, "density_g_per_cm3": 7.64, "volume_Å3_per_atom": 19.88, "magnetic_order": "ferromagnetic", "kind_of_order_is_decided_in_this_method": true, "net_moment_μB_per_formula_unit": 0.62, "dimensions_of_bonding": 3, "is_polar": false, "nearest_neighbours_Å": {"Y–Co": 2.95, "Y–Rh": 2.95}, "neighbours": {"Y1": "8 Rh at 2.96 Å and 6 Y (4 at 3.41 and 2 at 3.44 Å)", "Y2": "8 Rh (4 at 2.95 and 4 at 2.96 Å) and 6 Y (4 at 3.41, 1 at 3.42 and 1 at 3.44 Å)", "Y3": "4 Co at 2.95 Å, 4 Rh at 2.97 Å and 6 Y (1 at 3.39, 4 at 3.41 and 1 at 3.42 Å)", "Co": "8 Y at 2.95 Å, 4 Co at 3.41 Å and 2 Rh at 3.42 Å", "Rh1": "8 Y at 2.96 Å and 6 Rh (5 at 3.41 and 1 at 3.43 Å)", "Rh2": "8 Y (4 at 2.95 and 4 at 2.97 Å), 5 Rh at 3.41 Å and 1 Co at 3.42 Å"}, "lowest_mixture_of_other_formulas": [{"formula": "YRh", "space_group": "Pm-3m", "share_of_atoms": 0.613, "formation_energy_eV_per_atom": -0.874, "structure_is_from": "the Materials Project"}, {"formula": "Y5Rh3", "space_group": "P4/ncc", "share_of_atoms": 0.25, "formation_energy_eV_per_atom": -0.737, "structure_is_by_analogy": true}, {"formula": "Y3Co8", "space_group": "Im-3m", "share_of_atoms": 0.138, "formation_energy_eV_per_atom": -0.14, "structure_is_by_analogy": true}], "energy_above_that_mixture_meV_per_atom": 17}, "run_times": {"relaxation_and_ground_state": ["The learned potential PET-OMat, first guess at the structure, which DFT may not use (10 atoms): 9 s on 4 vCPUs (AMD EPYC).", "r²SCAN single point, 4 runs (10 atoms): from 11 s (256 k-points, light settings) to 40 s (400 k-points, spin-polarised) on 4 vCPUs (AMD EPYC), summing to 94 s.", "r²SCAN single point, 11 runs (spin-polarised): from 12 s (20 atoms, 128 k-points, light settings) to 2.3 min (40 atoms, 200 k-points) on 16 vCPUs (AMD EPYC), summing to 7.5 min.", "r²SCAN relaxation, 2 runs (spin-polarised): 22 s (10 atoms, 256 k-points, 5 steps) and 50 s (20 atoms, 128 k-points, 6 steps) on 16 vCPUs (AMD EPYC).", "r²SCAN single point with band energies (10 atoms, 800 k-points, bands at 126 k-points, spin-polarised): 30 s on 16 vCPUs (AMD EPYC).", "Together these used 2.6 vCPU-hours."]}}